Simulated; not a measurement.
{"what": "Modifying a surface, as before an etch: added N, on bare Nb(110)", "coverage": "3 N atoms in the cell, which is 3.3 per nm², or 1/4 for each (1×1) cell of the unreconstructed face", "series": "The coverage changes, through 1, 3, 4, 6, 9, 12 and 18 in the cell.", "method": "Plane-wave PAW DFT in our DFT code, with a smooth cutoff centred on 570 eV, a shifted 3×4 mesh, a dipole correction, and Gaussian smearing of 0.2 eV, extrapolated to zero. Slabs and gases were relaxed in r²SCAN+rVV10. RPBE and rev-vdW-DF2 are single points on the r²SCAN+rVV10 structures and lattice, and of those only rev-vdW-DF2 has dispersion. The cell keeps the untreated lattice, so a modified layer can be strained. Energies have no zero-point, thermal or spin–orbit terms, and none is a barrier. Each slab's energy had a search for lower electronic states, spin-polarised ones included. Each gas is the lowest of a few shapes, in each functional's own lowest spin, which needn't be the measured ground state.", "starting_surface": "Nb₆₀, over 92.1 Å². The slab was cut from the bulk crystal, with 5 atomic layers. The lowest 2 are held at the bulk's places.", "search": "Basin hopping with short anneals, on the learned potentials PET-MAD-XS and PET-MAD-S (1.6), which have no spin, tried 6,003 structures, with the added atoms on the surface, in its bonds and beneath it. The lowest structures with other added elements were also tried here, first on a learned potential. The surface's own atoms could move, but none was added or lost. A structure didn't count if a molecule had come off, if two like added atoms had bonded, if one lay among the held atoms, or if it stood over 6 Å above the starting top. DFT calculated 16 of them and relaxed 8, with PET-MAD-S choosing the optimiser's steps. DFT ranked them without spin, apart from the few that had a search for lower states. The lowest in this cell needn't be the real surface's form, nor one that it can reach.", "known_errors": "This kind's check against measurements passed for structures, and missed for energies and levels. In r²SCAN+rVV10, 25 bond lengths of adatoms on metals, Si and Ge were off by a mean 1.3% (0.03 Å), and the commonest site was right in all 30 layers, though for I on Ni(100) the lowest structure was a rebuilt one, and not the measured overlayer. It overbound H, O, Cl and I on metals by a mean 12% of the bond to the free atom (0.41 eV in 14 cases, against a mark of 8%), and by 28% in the four with a halogen. On those 14, rev-vdW-DF2 erred by 12% and RPBE by 5%. They take the lowest calculated coverage, which can be below the measured one. In r²SCAN+rVV10, eight changes of a work function, ionisation energy or electron affinity were off by a mean 38% (0.51 eV, against a mark of 25%), and 11 of 12 measured signs were right. The largest error was 87% (2.6 eV), for O on diamond, where the search found a rebuilt layer that the real surface needn't have. Against nine measured enthalpies of reactions among main-group gases, the bare electronic energies were off by a mean 2% (0.16 eV) in r²SCAN+rVV10, 8% in RPBE, 5% in rev-vdW-DF2 and 2% in HSE06. Against four of tungsten's fluorides, which also lack spin–orbit coupling, r²SCAN+rVV10 overbound by a mean 7% (0.9 eV). Removal energies haven't been checked against measurements, and aren't etch rates. They can jump by several eV between coverages, with how well the hole heals. Of about 1,600 whose remaining atoms another calculation also reached, a fifth were over 10% lower with the rest in its lowest known form. RPBE's removal energies can be far below the others'. In one test each on Si, TiN and HfO₂, relaxing the slabs in RPBE at its own volume raised them by 1, 5 and 19% (up to 0.65 eV), which closed under a fifth of that difference. A second search, twice as hard and from another seed, ended over 0.05 eV a cell above or below the first in 3 of 78 plain overlayers, and in 33 of 76 rebuilt layers. Those 33 differed by a median 3% of the mean reaction energy (0.04 eV), and four by over 10%. On the same structures and one k-point, VASP differed from our DFT code by a mean 0.7% in both 173 reaction energies (0.01 eV) and 100 removal energies (0.03 eV).", "lowest_structure_in_r²SCAN+rVV10": "The added atoms lie on the surface, and break none of its back bonds. New bonds among the surface's own atoms: 1 Nb–Nb.", "reaction_energies_eV (negative is downhill)": [{"reaction": "1/2 N₂(g) → N(surface)", "mean_from_the_starting_surface": {"r²SCAN+rVV10": -3.12, "RPBE": -2.25, "rev-vdW-DF2": -2.82}, "methods_on_its_sign": "they agree", "mean_from_1_to_3_in_the_cell": {"r²SCAN+rVV10": -3.08, "RPBE": -2.2, "rev-vdW-DF2": -2.79}}, {"reaction": "N(g) → N(surface)", "mean_from_the_starting_surface": {"r²SCAN+rVV10": -7.91, "RPBE": -7.3, "rev-vdW-DF2": -7.97}, "methods_on_its_sign": "they agree"}, {"reaction": "NH₃(g) → N(surface) + 3/2 H₂(g)", "mean_from_the_starting_surface": {"r²SCAN+rVV10": -2.12, "RPBE": -1.44, "rev-vdW-DF2": -1.98}, "methods_on_its_sign": "they agree"}], "taking_off_an_atom": {"about": "The energy to take one atom of the surface into the gas, alone or with ligands from within 5 Å. PET-MAD-S ranked up to 12 unlike atoms that have enough within that reach, mostly with only their own and the nearest others, and DFT relaxed what the easiest of those left behind. That had no further search, so each value is an upper bound on its reaction's energy in this cell. A lone atom was taken from a modified site. Bonds and moves are net changes, since a like atom can drop into the hole. Only these products were tried.", "from_this_surface": [{"leaves_as": "Nb(g)", "its_unpaired_electrons_in_r²SCAN+rVV10": 5, "energy_eV": {"r²SCAN+rVV10": 8.15, "RPBE": 7.4, "rev-vdW-DF2": 8.56}, "methods_on_the_sign": "they agree", "bonds_cut": {"Nb–Nb": 7, "Nb–N": 1}, "atoms_tried": 6, "largest_move_of_the_rest_Å": 0.17}], "from_the_starting_surface": [{"leaves_as": "Nb(g)", "its_unpaired_electrons_in_r²SCAN+rVV10": 5, "energy_eV": {"r²SCAN+rVV10": 8.08, "RPBE": 7.62, "rev-vdW-DF2": 8.63}, "methods_on_the_sign": "they agree", "bonds_cut": {"Nb–Nb": 6}, "atoms_tried": 2, "largest_move_of_the_rest_Å": 0.13}]}, "the_modified_layer": {"about": "All in r²SCAN+rVV10, as means over each group. For the surface's own atoms, two numbers are the values before and after the modification. Bonds are judged by distance. A back bond joins two of the starting surface's atoms, other than H and terminal groups, and counts as broken once it's 25% longer or another atom has gone into it. ICOHP (more negative for a stronger covalent bond, and not a bond energy) and the bond order ICOBI come from our DFT code's own, still provisional projection, and compare only between bonds of the same elements. Bader's charges are left out where their basins are in doubt. Löwdin's depend on the projection, and show only trends.", "added_atoms": [{"atoms": "3 N, bonded to 5 Nb", "height_over_those_Å": 0.6, "Bader_charge_e": -1.64, "Löwdin_charge_e": -0.71, "N–Nb": {"length_Å": 2.187, "range_Å": [1.99, 2.38], "ICOHP_eV": -3.77, "ICOBI": 0.55}}], "lowest_and_highest_added_atom_over_the_starting_top_Å": [0.25, 0.26], "mean_distance_to_the_nearest_like_added_atom_Å": {"N": 3.03}, "the_surface's_atoms": [{"atoms": "6 Nb, bonded to 1 N of the added atoms", "rise_Å": 0.12, "Bader_charge_e": [0.0, 0.32], "change_of_Löwdin_charge_e": 0.17, "back_bonds_an_atom": {"before": 7.0, "kept": 7.0, "new": {"Nb": 0.5}}, "kept_back_bonds": {"to": "Nb", "length_Å": [2.832, 2.881], "ICOHP_eV": [-1.99, -1.75], "ICOBI": [0.528, 0.453]}}, {"atoms": "3 Nb, bonded to 2 N of the added atoms", "rise_Å": 0.08, "Bader_charge_e": [-0.1, 0.73], "change_of_Löwdin_charge_e": 0.44, "back_bonds_an_atom": {"before": 6.0, "kept": 6.0, "new": {"Nb": 0.7}}, "kept_back_bonds": {"to": "Nb", "length_Å": [2.827, 2.955], "ICOHP_eV": [-2.13, -1.45], "ICOBI": [0.603, 0.41]}}, {"atoms": "1 Nb, bonded to 3 N of the added atoms", "rise_Å": 0.12, "Bader_charge_e": [-0.1, 0.96], "change_of_Löwdin_charge_e": 0.57, "back_bonds_an_atom": {"before": 6.0, "kept": 6.0}, "kept_back_bonds": {"to": "Nb", "length_Å": [2.827, 2.958], "ICOHP_eV": [-2.13, -1.27], "ICOBI": [0.602, 0.365]}}], "broken_back_bonds_in_the_cell": 0}, "levels_eV": {"work_function_before_and_after": {"r²SCAN+rVV10": [4.69, 4.39], "RPBE": [4.38, 4.1], "rev-vdW-DF2": [4.72, 4.48]}, "its_change": {"r²SCAN+rVV10": -0.3, "RPBE": -0.28, "rev-vdW-DF2": -0.24}}, "other_structures": {"others_that_r²SCAN+rVV10_relaxed_to_within_0.01_to_0.2_eV_a_cell": 2, "some_with_other_sites_or_bonds (which needn't be the next lowest)": [{"r²SCAN+rVV10_energy_above_this_one_eV_a_cell": 0.14, "added_atoms": "2 N bonded to 5 Nb; 1 N bonded to 6 Nb, with at least one of those over 0.6 Å above it. Broken bonds of the surface's own: 0."}]}, "structure": {"about": "Relaxed in r²SCAN+rVV10, in Cartesian Å, and without its 36 deepest atoms.", "cell": [[10.925, 0.0, 0.0], [-3.973, 8.427, 0.0], [0.0, 0.0, 29.0]], "added": ["N 3.65 4.29 11.48", "N 0.92 5.62 11.47", "N 2.94 1.35 11.47"], "others": ["Nb 1.81 3.43 11.34", "Nb 5.46 5.15 11.33", "Nb 6.95 0.70 11.33", "Nb -0.86 4.75 11.32", "Nb 1.13 0.53 11.32", "Nb 2.78 6.32 11.30", "Nb 4.66 2.34 11.30", "Nb -0.03 7.71 11.29", "Nb -2.88 6.37 11.26", "Nb 9.82 2.06 11.23", "Nb 5.39 7.82 11.23", "Nb 7.47 3.39 11.23", "Nb 0.99 5.60 9.13", "Nb 2.96 1.42 9.13", "Nb 3.50 4.22 9.11", "Nb 1.48 8.42 9.08", "Nb -1.47 7.03 8.99", "Nb 0.46 2.79 8.98", "Nb 4.00 7.03 8.92", "Nb 5.98 2.82 8.92", "Nb 8.40 1.38 8.90", "Nb 6.91 8.42 8.87", "Nb 8.91 4.19 8.87", "Nb 6.52 5.65 8.86"]}, "run_times": ["r²SCAN+rVV10 relaxation of the starting surface in our DFT code, with other functionals' single points (60 atoms): 4,044 s on 16 vCPUs (Intel Xeon).", "r²SCAN+rVV10 relaxations of a gas in our DFT code, with other functionals' single points, 5 runs (1 to 4 atoms): 29 to 966 s each on 8 vCPUs (AMD EPYC, Intel Xeon).", "relaxations with the treatment undone, on the learned potential PET-MAD-S (1.6): 15 s on 32 vCPUs (Intel Xeon 6975P-C).", "r²SCAN+rVV10 relaxations of the surfaces that products leave behind, in our DFT code, with other functionals' single points, 2 runs (59 to 62 atoms): 915 to 935 s each on 32 vCPUs (AMD EPYC).", "basin hopping on the learned potentials PET-MAD-XS and PET-MAD-S (1.6), 2 runs (63 atoms): 432 to 518 s each on 16 vCPUs (AMD EPYC, Intel Xeon).", "r²SCAN+rVV10 relaxations of a coverage's candidates in our DFT code, with other functionals' single points (63 atoms): 3,311 s on 32 vCPUs (AMD EPYC).", "relaxations with a learned potential, and not DFT (63 atoms): 1 s on one shared H100."]}